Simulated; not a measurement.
{"formula": "KBiO2", "space_group": "C2/c", "property": "Seebeck coefficient against doping and temperature", "of": {"carriers": "holes"}, "method": {"name": "Boltzmann equation at a constant relaxation time, on HSE06's bands with spin–orbit coupling, as our own script fitted them to its levels and r²SCAN's", "program": "The DFT code and BoltzTraP2 26.3.1", "known_error": "In our only tests with gaps over 1 eV in r²SCAN, on three oxides and TiCoSb, whose gaps reach 2.2 eV, it fell short of all 14 measured coefficients, typically by a third."}, "notes": ["BoltzTraP2 interpolated the bands from 253 k-points that symmetry leaves distinct, and misses further points near the edges by about 1 meV.", "Each mass is that of one parabolic band with as many holes and the same conductivity or Seebeck coefficient.", "The values without an axis are for grains of all orientations side by side. In so low a symmetry the axes are the conductivity's principal ones, which are found anew at each doping and temperature.", "While one sign of carrier conducts, the coefficient depends on how the relaxation time changes with energy, and not on its length. The second set of values has scattering in proportion to the density of states, which in doped crystals missed measurements by more, nearly always falling short, and sometimes had the wrong sign.", "The highest power factor is sought among the dopings of 10¹⁷ to 10²¹ per cm³ that give the coefficient the carriers' own sign, and leave the Fermi level within 0.5 eV of the gap.", "Doping only moves the Fermi level in the static crystal's bands, which is crude at 10²¹ per cm³. Phonon drag and polarons are left out, and whether the crystal can be so doped or so heated isn't calculated."], "caution": "The crystal's structure or ground state is in some doubt; see the notes after the results.", "values": {"net_doping_per_cm3": [1e+18, 1e+19, 1e+20, 1e+21], "seebeck_coefficient_microvolt_per_K": {"300 K": [576, 379, 191, 67], "600 K": [676, 479, 285, 122], "900 K": [733, 535, 339, 157]}, "seebeck_coefficient_with_scattering_by_density_of_states_microvolt_per_K": {"300 K": [521, 325, 141, 19], "600 K": [610, 412, 219, 65], "900 K": [668, 470, 275, 106]}, "seebeck_coefficient_by_axis_microvolt_per_K": {"best conducting": {"300 K": [577, 380, 192, 70], "600 K": [680, 482, 288, 126], "900 K": [738, 540, 344, 163]}, "second": {"300 K": [575, 377, 189, 59], "600 K": [666, 468, 274, 106], "900 K": [716, 517, 321, 136]}, "third": {"300 K": [579, 381, 194, 68], "600 K": [679, 481, 287, 121], "900 K": [734, 535, 339, 154]}}, "conductivity_over_relaxation_time_1e18_per_ohm_m_s": {"300 K": [0.02, 0.2, 1.9, 16], "600 K": [0.017, 0.17, 1.7, 15], "900 K": [0.015, 0.15, 1.5, 14]}, "conductivity_over_relaxation_time_by_axis_1e18_per_ohm_m_s": {"best conducting": {"300 K": [0.04, 0.4, 3.9, 33], "600 K": [0.036, 0.36, 3.5, 31], "900 K": [0.032, 0.32, 3.2, 29]}, "second": {"300 K": [0.014, 0.14, 1.4, 11], "600 K": [0.012, 0.12, 1.2, 9.4], "900 K": [0.0099, 0.099, 0.97, 8.1]}, "third": {"300 K": [0.0051, 0.051, 0.5, 4.2], "600 K": [0.0046, 0.046, 0.45, 3.9], "900 K": [0.0041, 0.041, 0.4, 3.6]}}, "fermi_level_below_the_valence_band_top_eV": {"300 K": [-0.11, -0.05, 0.02, 0.16], "600 K": [-0.28, -0.16, -0.03, 0.14], "900 K": [-0.47, -0.29, -0.11, 0.11]}, "conductivity_mass_in_electron_masses": {"300 K": [1.4, 1.4, 1.5, 1.8], "600 K": [1.6, 1.6, 1.6, 1.9], "900 K": [1.8, 1.8, 1.9, 2.1]}, "seebeck_mass_in_electron_masses": {"300 K": [1.9, 1.9, 1.9, 2.3], "600 K": [2.1, 2.1, 2.1, 2.3], "900 K": [2.1, 2.1, 2.1, 2.2]}, "highest_power_factor_over_relaxation_time_1e10_W_per_m_K2_s": {"300 K": 7.7, "600 K": 22, "900 K": 34}, "doping_at_that_power_factor_per_cm3": {"300 K": 3e+20, "600 K": 8e+20, "900 K": 9e+20}, "seebeck_coefficient_at_that_power_factor_microvolt_per_K": {"300 K": 128, "600 K": 135, "900 K": 162}, "gap_of_these_bands_eV": 2.69}, "structure": {"cell": {"a": 7.855, "b": 7.963, "c": 6.602, "beta": 132.21}, "sites": [["K", "4e", 0, 0.1195, 0.25], ["Bi", "4e", 0, 0.6449, 0.25], ["O", "8f", 0.2167, 0.1854, 0.7768]], "relaxed_in": "r²SCAN", "starting_structure": "a measured one from the Crystallography Open Database"}, "ground_state": {"method": "r²SCAN", "program": "dft", "energy_above_hull_meV_per_atom": 0, "magnetic_order": "none"}, "notes_on_the_results": {"notes": ["The bands are r²SCAN's, corrected by a fit to HSE06's own levels at 57 k-points. Near the edges the fit misses a point that is left out of it by about 1 meV, on average.", "The bands have a gap of 2.69 eV, against a gap of 2.10 eV in r²SCAN with spin–orbit coupling.", "Within 0.3 eV of their top, the valence bands have maxima at the zone-boundary point k = (0, 1, 0) (one valley). Here k is in the reciprocal axes of the conventional cell. Valleys with a barrier of under 15 meV between them count as one.", "The remaining notes are on the crystal's structure and ground state.", "Its cell's c ends 11% longer than in the measured structure from which it began, which is beyond the usual error.", "Without spin–orbit coupling, a wide gap in r²SCAN of an oxide of Bi is typically within about 10% of the measured edge of absorption."]}, "run_times": {"this_property": ["r²SCAN+SOC single point with band energies, 4 runs (8 atoms, 60 k-points): from 8 s (bands at 14 k-points) to 28 s (bands at 163 k-points) on 16 vCPUs (AMD EPYC), summing to 61 s.", "r²SCAN+SOC single point with band energies (8 atoms, 60 k-points, bands at 4 k-points): 16 s on 4 vCPUs (AMD EPYC).", "Gaussian-process model of a hybrid's correction to the bands, 3 runs: 1 to 2 s each on 4 vCPUs (AMD EPYC), summing to 5 s.", "HSE06+SOC single point with band energies, 2 runs (8 atoms, 36 k-points, light settings): 50 s (bands at 19 k-points) and 54 s (bands at 24 k-points) on 16 vCPUs (AMD EPYC).", "BoltzTraP2, band interpolation and Boltzmann transport (8 atoms, 3 bands, 253 irreducible k-points): 5 s on 4 vCPUs (AMD EPYC).", "BoltzTraP2, band interpolation and search for valleys (8 atoms, 3 bands, 253 irreducible k-points): 3 s on 4 vCPUs (AMD EPYC).", "Together these used 46 vCPU-minutes."]}}